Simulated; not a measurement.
{"formula": "Nb3WMn4", "space_group": "Pmmm", "property": "electric field gradients and quadrupole couplings", "method": {"name": "r²SCAN", "program": "dft", "known_error": "In our tests on 74 crystals, 83 quadrupole couplings of various elements lay typically 10% from the measured ones, and within 25% four times in five, though small ones can be far off."}, "notes": ["The gradients are for atoms at rest. Vzz is the tensor's principal value of largest size. A coupling is the size of eQVzz/h, for the isotope's tabulated quadrupole moment Q (Stone, IAEA, INDC(NDS)-0833, 2021). A site's number counts its element's sites in the structure's order.", "Spin–orbit coupling is left out, which can move the gradients at and beside W. In our tests it moved some heavy elements' by next to nothing, and Bi's in Bi₂Se₃ by over half.", "We haven't compared a gradient at W with measurement, so the known error doesn't cover it."], "caution": "Some of these results are doubtful; see the notes after them.", "values": {"sites": {"Nb1": {"Vzz_1e21_V_per_m2": 0.74, "asymmetry": 0.82, "Vzz_axis": "along c", "isotope": "93Nb", "quadrupole_coupling_size_MHz": 5.7, "highest_NQR_line_MHz": 0.896}, "Nb2": {"Vzz_1e21_V_per_m2": 0.44, "asymmetry": 0.02, "Vzz_axis": "along a", "isotope": "93Nb", "quadrupole_coupling_size_MHz": 3.44, "highest_NQR_line_MHz": 0.573}, "W": {"Vzz_1e21_V_per_m2": -2.44, "asymmetry": 0.08}, "Mn1": {"Vzz_1e21_V_per_m2": -1.18, "asymmetry": 0.2, "isotope": "55Mn", "quadrupole_coupling_size_MHz": 9.38, "highest_NQR_line_MHz": 2.79}, "Mn2": {"Vzz_1e21_V_per_m2": -1.14, "asymmetry": 0.61, "isotope": "55Mn", "quadrupole_coupling_size_MHz": 9.12, "highest_NQR_line_MHz": 2.57}, "Mn3": {"Vzz_1e21_V_per_m2": -0.46, "asymmetry": 0.78, "isotope": "55Mn", "quadrupole_coupling_size_MHz": 3.65, "highest_NQR_line_MHz": 1.0}}}, "structure": {"cell": {"a": 3.029, "b": 4.289, "c": 8.584}, "sites": [["Nb", "1a", 0, 0, 0], ["Nb", "2r", 0, 0.5, 0.2516], ["W", "1c", 0, 0, 0.5], ["Mn", "1f", 0.5, 0.5, 0], ["Mn", "1h", 0.5, 0.5, 0.5], ["Mn", "2s", 0.5, 0, 0.2568]], "relaxed_in": "r²SCAN", "starting_structure": "a calculated one from the Alexandria database"}, "ground_state": {"method": "r²SCAN", "program": "dft", "energy_above_hull_meV_per_atom": 127, "magnetic_order": "none"}, "notes_on_the_results": {"notes": ["At Nb1, a coarser mesh of k-points changes the gradient by 12%.", "At Nb2, a coarser mesh of k-points changes the gradient by 15%.", "By Löwdin's projections, Nb1's d orbitals hold 4.35 electrons, and dxy + dx²−y² − (dxz + dyz)/2 − dz² is +0.02, with z along the axis of Vzz; Nb2's d orbitals hold 4.36 electrons, and dxy + dx²−y² − (dxz + dyz)/2 − dz² is −0.01, with z along the axis of Vzz. These counts move charge from anions to cations, so they compare only between sites with like neighbours, and to about 0.03 electron. A positive imbalance makes Vzz more positive, but uneven p orbitals, which aren't counted, often outweigh it.", "At W, Mn1, Mn2 and Mn3, a coarser mesh of k-points may change the gradient by up to a quarter, or by 0.04 × 10²¹ V/m² where it is small.", "Where the asymmetry is near 1, Vzz's sign and axis say little."]}, "run_times": {"this_property": ["r²SCAN single point with electric field gradients, 2 runs (8 atoms): 12 s (1,650 k-points) and 25 s (3,458 k-points) on 16 vCPUs (AMD EPYC).", "r²SCAN single point (8 atoms, 800 k-points): 31 s on 4 vCPUs (AMD EPYC).", "Together these used 12 vCPU-minutes."]}}